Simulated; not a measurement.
{"formula": "MnPS3", "space_group": "R-3", "property": "one free layer's structure and bands, and the energy to peel it off the crystal", "method": {"name": "r²SCAN+rVV10, with HSE06 for the gap that is marked so", "program": "dft", "known_error": "Layers with moments or a Hubbard U are all but untested against measurement, and in our tests of r²SCAN+rVV10 on others its exfoliation energies lay within the wide scatter of measurements for three crystals and 35% under the one measurement for a fourth, the gaps of 11 monolayers were on average a fifth narrower than tunnelling spectra give on a substrate (which itself narrows them), and the ionisation energies of three dichalcogenides were within 0.15 eV of the usual values on a substrate, so that with the narrow gaps their affinities came out 0.4 to 0.6 eV too large, while wide-gap BN's ionisation energy was 1.5 eV too small. Those tests were all without HSE06."}, "notes": ["The layer's values leave out spin–orbit coupling.", "The free layer keeps the order of spins that it has within the crystal, and no other was tried.", "The shortest contact between the crystal's layers is S–S.", "The layer was relaxed with about 14 Å of vacuum between its images, keeping its symmetry, and wasn't tested for distortions or unstable vibrations. Its cell is converged to about 0.3% by its stress, with any steps made between relaxations in fixed cells.", "The space group and the ground state are the bulk crystal's, as are the sizes of the errors in the later notes, though their warnings about the method hold for the layer too.", "The remaining notes are on the crystal's structure and ground state.", "Without a U, the gap in r²SCAN+rVV10 of a compound with moments on an open d shell can be several times too narrow.", "r²SCAN+rVV10 can choose the wrong magnetic order, or give one to a crystal that really has none."], "caution": "Some of these results are doubtful; see the notes after them.", "structure": {"free_layer": {"layer_group_in_its_standard_setting": "p-31m", "cell": {"a": 6.033, "b": 6.033, "gamma": 120.0}, "columns": ["element", "x", "y", "height_Å", "moment_within_its_sphere_μB"], "atoms": [["Mn", 0.3333, 0.6667, 0.0, -4.34], ["Mn", 0.6667, 0.3333, 0.0, 4.34], ["P", 0.0, 0.0, -1.098, 0.0], ["P", 0.0, 0.0, 1.098, 0.0], ["S", 0.0, 0.6749, -1.619, 0.0], ["S", 0.3251, 0.3251, -1.619, 0.0], ["S", 0.6749, 0.0, -1.619, 0.0], ["S", 0.0, 0.3251, 1.619, 0.0], ["S", 0.3251, 0.0, 1.619, 0.0], ["S", 0.6749, 0.6749, 1.619, 0.0]], "relaxed_in": "r²SCAN+rVV10"}, "bulk_crystal": {"cell": {"a": 6.033, "c": 19.335}, "sites": [["Mn", "6c", 0, 0, 0.1671], ["P", "6c", 0, 0, 0.4431], ["S", "18f", 0.0014, 0.3263, 0.5835]], "relaxed_in": "r²SCAN+rVV10", "starting_structure": "a calculated one from the Alexandria database"}}, "values": {"exfoliation_energy_meV_per_Å2": 16.4, "exfoliation_energy_meV_per_atom": 52, "layer_band_gap_eV": 2.07, "layer_gap_is_direct": true, "layer_valence_top_at": "K", "layer_conduction_bottom_at": "K", "layer_band_gap_hse06_eV": 3.12, "layer_ionisation_energy_eV": 6.2, "layer_electron_affinity_eV": 4.13, "layer_magnetic_order": "antiferromagnetic", "layer_thickness_between_outermost_nuclei_Å": 3.24, "layer_strain_when_freed_percent": 0.0, "layer_spacing_in_the_crystal_Å": 6.45, "shortest_contact_between_layers_Å": 3.77}, "ground_state": {"method": "r²SCAN+rVV10", "program": "dft", "energy_above_hull_meV_per_atom": 0, "magnetic_order": "antiferromagnetic"}, "notes_on_the_results": {"notes": ["Where the edges lie is less sure than the gap, since other valleys may come close.", "In HSE06, by the DFT code, at the same positions and without spin–orbit coupling, the layer's gap is 3.12 eV. The crystal's gap in HSE06 is 3.07 eV."]}, "run_times": {"this_property": ["r²SCAN+rVV10 single point, 5 runs (10 atoms, spin-polarised): from 12 s (16 k-points, cell with vacuum) to 27 s (80 k-points) on 4 vCPUs (AMD EPYC), summing to 89 s.", "r²SCAN+rVV10 single point, 2 runs (10 atoms, 80 k-points, spin-polarised): 8 to 11 s each on 16 vCPUs (AMD EPYC).", "r²SCAN+rVV10 relaxation in a fixed cell (10 atoms, 16 k-points, spin-polarised, cell with vacuum, 4 steps): 6 s on 16 vCPUs (AMD EPYC).", "r²SCAN+rVV10 single point with band energies (10 atoms, 16 k-points, bands at 18 k-points, spin-polarised, cell with vacuum): 10 s on 16 vCPUs (AMD EPYC).", "r²SCAN+rVV10 single point with band energies (10 atoms, 16 k-points, bands at 8 k-points, spin-polarised, cell with vacuum): 19 s on 4 vCPUs (AMD EPYC).", "HSE06 single point with band energies, 2 runs (10 atoms, spin-polarised): 24 s (12 k-points, bands at 1 k-point, cell with vacuum) and 36 s (50 k-points, bands at 3 k-points) on 16 vCPUs (AMD EPYC).", "Together these used 33 vCPU-minutes."]}}